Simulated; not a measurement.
{"formula": "SrCrN3", "space_group": "Cmcm", "property": "orbital make-up of the electronic states", "method": {"name": "r²SCAN, with Löwdin's projections of the states", "program": "our DFT code", "known_error": "In our tests on 61 crystals, our DFT code and VASP agreed within 0.05 eV on a centre and 1 point on a share nine times in ten, but another choice of orbitals often changes a share by 10 to 60% of itself, and typically moves a centre by 0.1 eV, or by 0.3 for an early metal's d and 0.7 for a metal's p."}, "notes": ["Our DFT code projects the states on free atoms' orbitals, made orthogonal by Löwdin's method, and our own script averages over energy, so counts and shares are approximate.", "A shell's centre is the mean energy of the middle 80% of its filled states, over all its element's atoms, and its marks are the means around their 10% and 90% points. Its count includes its share of the bonds, so a formally empty shell has one too.", "What a shell has below the lowest energy that is counted, as in the 2s bands of N, O and F, is left out, so its count can be short.", "Energies are from the Fermi level, and states are counted down to −12 eV. A shell may have gaps between its marks, so its centre is a mean and needn't be a level. Weight in a distant band can pull a mark far out, and the centre too.", "Densities of states are of both spins, and are converged to about 5%, except beside narrow peaks and in dips. Those at the Fermi level are averaged over about 0.1 eV, so beside a steep edge they take in its tail.", "The rest of the states lies in shells that aren't named, such as most elements' outer s, or in no orbital, as between the atoms. Most metals' empty p shells aren't projected on, so their neighbours' counts and shares take in part of that weight.", "The empty d shell of Sr is projected on for the shares, and not for the counts.", "The d shell of Sr is wide enough to take in part of the neighbours' states, so its weight at the Fermi level can be too high.", "The remaining notes are on the crystal's structure and ground state.", "r²SCAN can give a metal moments that are too large, or that the real one lacks, and can choose the wrong order."], "caution": "The crystal's structure or ground state is in some doubt; see the notes after the results.", "values": {"filled_shells": {"Cr 3d": {"electrons_per_atom": 4.5, "centre_eV": -3.48, "lower_mark_eV": -7.0, "upper_mark_eV": -0.6}, "N 2p": {"electrons_per_atom": 3.8, "centre_eV": -5.14, "lower_mark_eV": -7.6, "upper_mark_eV": -1.3}}, "states_at_the_fermi_level_per_eV_per_atom": 0.082, "mean_states_per_eV_per_atom_in_ranges_from_the_fermi_level": {"−1.5 to 0 eV": 0.37, "−0.3 to 0 eV": 0.21, "0 to 0.3 eV": 0.073, "0 to 1.5 eV": 0.35}, "shares_at_the_fermi_level_percent": {"N 2p": 54, "Cr 3d": 34, "Sr 4d": 7, "the rest": 6}, "states_at_the_fermi_level_per_eV_per_atom_of_its_element": {"Sr 4d": 0.028, "Cr 3d": 0.14, "N 2p": 0.074}}, "structure": {"cell": {"a": 4.141, "b": 12.067, "c": 5.58}, "sites": [["Sr", "4c", 0, 0.3681, 0.25], ["Cr", "4c", 0, 0.0907, 0.25], ["N", "4a", 0, 0, 0], ["N", "8g", 0.1557, 0.6828, 0.25]], "relaxed_in": "r²SCAN", "starting_structure": "a calculated one from the Open Quantum Materials Database"}, "ground_state": {"method": "r²SCAN", "program": "our DFT code", "energy_above_hull_meV_per_atom": 123, "magnetic_order": "ferromagnetic", "kind_of_order_is_decided_in_this_method": false}, "notes_on_the_results": {"notes": ["Within 1.5 eV of the Fermi level the density of states, per eV and atom and averaged over about 0.1 eV, is highest (0.85) at +1.00 eV. It stays above half of that from +0.78 to +1.23 eV. Within 1.5 eV of the Fermi level it is lowest (0.069) at +0.10 eV.", "The remaining notes are on the crystal's structure and ground state.", "The magnetic order is undecided, since the lowest states are too close to rank with confidence.", "The ground state's bands, in r²SCAN, touch or overlap only slightly, and that functional can close a real gap."]}, "run_times": {"this_property": ["Our DFT code, r²SCAN single point with density of states, 2 runs (10 atoms, 567 k-points, 3,468-point k-mesh for the density of states, spin-polarised): 67 s each on 16 vCPUs (AMD EPYC).", "Of these, the runs added for the analysis of the shells (methods run: r²SCAN) used 18 vCPU-minutes.", "Of these, the runs added for the analysis of the Fermi level (methods run: r²SCAN) used 18 vCPU-minutes.", "A calculation may also rest on runs that weren't added for it."]}}